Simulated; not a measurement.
{"formula": "K3Pr2SmSe6", "space_group": "C2/m", "property": "refractive index and optical absorption", "method": {"name": "r²SCAN+rVV10 by independent particles, moved to HSE06's gap, without excitons, local fields, phonons or spin–orbit coupling", "program": "our DFT code", "known_error": "We have no test with 4f electrons held in the core, and in our tests on 54 other crystals with direct gaps over 1.2 eV, it missed the refractive index measured below the gap by 3% on average."}, "notes": ["The 4f electrons of Pr and Sm are held in the core, so every transition from or to them is missing, and the real crystal can absorb light below these onsets.", "The onsets share the error of HSE06's gap. In our tests on six semiconductors with 4f electrons in the core, HSE06's gap was narrower than the measured one, mostly an edge of absorption, by 0.35 eV on average and by up to 0.6.", "Coordinates of k are in the reciprocal axes of the conventional cell.", "The remaining notes are on the crystal's structure and ground state.", "Pr and Sm are calculated as trivalent, with their 4f electrons held in the core, so those moments and levels are left out. Their PAW files are pslibrary's, regenerated with an added f projector that was set by agreement with VASP.", "Sm's empty 4f level may really lie below the conduction band, and narrow the gap.", "The gap in r²SCAN+rVV10 is usually too narrow, unless a real 4f level lies inside it."], "values": {"refractive_index_at_long_wavelengths": 2.29, "electronic_permittivity": 5.26, "refractive_index_at_589_nm": 2.46, "refractive_index_at_589_nm_by_polarisation": {"perpendicular to the ab plane": 2.33, "along b": 2.52, "along a": 2.52}, "birefringence_at_long_wavelengths": 0.139, "birefringence_at_589_nm": 0.195, "abbe_number": 9.5, "onset_of_direct_absorption_at_1_per_μm_eV": 3.22, "onset_above_band_gap_eV": 0.59, "onset_of_direct_absorption_at_10_per_μm_eV": 3.34, "direct_absorption_at_589_nm_per_μm": 0, "efficiency_of_an_ideal_solar_cell_0.5_μm_thick_by_direct_absorption_percent": 2.2}, "structure": {"cell": {"a": 7.476, "b": 12.949, "c": 7.97, "beta": 108.23}, "sites": [["K", "2a", 0, 0, 0], ["K", "4g", 0, 0.3324, 0], ["Pr", "4h", 0, 0.1665, 0.5], ["Sm", "2d", 0, 0.5, 0.5], ["Se", "4i", 0.2434, 0, 0.7148], ["Se", "8j", 0.2356, 0.3359, 0.7145]], "relaxed_in": "r²SCAN+rVV10", "starting_structure": "a calculated one from the Alexandria database"}, "ground_state": {"method": "r²SCAN+rVV10", "program": "our DFT code", "energy_above_hull_meV_per_atom": 1, "magnetic_order_without_4f_moments": "none"}, "notes_on_the_results": {"notes": ["Every transition is moved up by 0.50 eV, which makes the least direct gap 3.05 eV, as in HSE06. The band gap in HSE06 is 2.63 eV, and without phonons nothing is absorbed between the two.", "The transition across r²SCAN+rVV10's least direct gap, at a point near k = (0, 0.84, 0), is forbidden or nearly so: its Kane energy 2|p|²/m is under 0.01 eV. The first transition at that point whose mean Kane energy is 1 eV or more lies 0.34 eV higher.", "Some polarisation reaches 1 per μm at 3.21 eV, and at 3.30 eV all of them do, a spread of 0.08 eV. The first polarisation lies along a and the last perpendicular to the ab plane, 89° apart.", "Up to 10 eV, the mean ε₂, smoothed by 0.1 eV, has peaks of 8.5 at 3.9 eV, 9.2 at 6.7 eV and 7.7 at 7.4 eV.", "Sunlight (AM1.5G) offers 4.7 mA/cm² above the band gap of 2.63 eV, of which a film 500 nm thick on a mirror, with no reflection at its front, absorbs 1.0 by direct transitions. With only the radiative loss of a perfect absorber with that gap, a film's efficiency would be 2.2%. With so indirect a gap a real film also absorbs with a phonon's help, as silicon does, and could be far more efficient."]}, "run_times": {"this_property": ["Our DFT code, HSE06 single point with band energies (12 atoms, 3×3×3 k-mesh, bands at 7 k-points): 2.6 min on 16 vCPUs (Intel Xeon).", "Our DFT code, r²SCAN+rVV10 single point with independent-particle optics (12 atoms, 48 k-points, 158 bands, k·p interpolation between the k-points): 2.0 min on 4 vCPUs (Intel Xeon).", "Our DFT code, r²SCAN+rVV10 single point with independent-particle optics (12 atoms, 48 k-points, 1 k-point for the optics, 42 empty bands): 65 s on 4 vCPUs (Intel Xeon).", "Together these used 54 vCPU-minutes."]}}